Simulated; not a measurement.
{"formula": "RbSbS2", "space_group": "P-1", "property": "band gap under pressure", "method": {"name": "r²SCAN+rVV10, from cells of slightly less and more volume with the shape and atoms relaxed, at 0 K", "program": "dft", "known_error": "In our tests of r²SCAN on nine mostly stiff crystals without moments, the gap's dE/d ln V was on average 1.0 eV from the measured one and its dE/dP 7 meV per GPa, though a soft crystal's error per GPa can be many times that."}, "notes": ["The slopes leave out spin–orbit coupling, which can change them.", "The remaining notes are on the crystal's structure and ground state.", "A measured crystal that otherwise matches it is reported with a distortion to a lower symmetry, which the calculated one lacks.", "The gap in r²SCAN+rVV10 is typically 20 to 30% too narrow, by our tests."], "caution": "Some of these results are doubtful; see the notes after them.", "structure": {"cell": {"a": 6.45, "b": 6.467, "c": 12.095, "alpha": 101.11, "beta": 99.47, "gamma": 103.97}, "sites": [["Rb", "2i", 0.1702, 0.4361, 0.3466], ["Rb", "2i", 0.2118, 0.8907, 0.0778], ["Sb", "2i", 0.2843, 0.9877, 0.5868], ["Sb", "2i", 0.3051, 0.4161, 0.8463], ["S", "2i", 0.2611, 0.0235, 0.8179], ["S", "2i", 0.2915, 0.3754, 0.6239], ["S", "2i", 0.3056, 0.4226, 0.0922], ["S", "2i", 0.3285, 0.983, 0.3665]], "relaxed_in": "r²SCAN+rVV10", "starting_structure": "a calculated one from the Materials Project"}, "values": {"gap_slope_with_pressure_meV_per_GPa": -51.8, "gap_slope_with_log_volume_eV": 1.09, "least_direct_gap_slope_with_log_volume_eV": 0.15, "hydrostatic_bulk_modulus_GPa": 21.0}, "ground_state": {"method": "r²SCAN+rVV10", "program": "dft", "energy_above_hull_meV_per_atom": 0, "band_gap_eV": 2.14, "band_gap_with_spin_orbit_eV": 2.13, "magnetic_order": "none"}, "notes_on_the_results": {"notes": ["With 2% less and more volume (steps of 0.02 in ln V), and the shape and atoms relaxed, the pressure changes by +0.45 and −0.39 GPa, which is a bulk modulus of 21.0 GPa. Each 1% of volume changes a by 0.41%, b by 0.38% and c by 0.22%, and the angles too.", "The r²SCAN+rVV10 gap changes by −24 meV when squeezed and by +20 meV when stretched, so dE/d ln V is 1.09 eV and dE/dP is −51.8 meV per GPa.", "The least direct gap changes by −2 meV when squeezed and by +4 meV when stretched, so its dE/d ln V is 0.15 eV and its dE/dP is −7.1 meV per GPa.", "A slope of under 1 eV in the volume is within the method's error, so even its sign is unsure.", "The remaining notes are on the crystal's structure and ground state.", "Only estimates put some other structures of this formula higher, so one may still be lower. They rest partly on a stored DFT result in the DFT code's r²SCAN, shifted by a fit to the scale of the DFT code's r²SCAN+rVV10, and partly on a structure that a learned potential relaxed, and DFT didn't."]}, "run_times": {"this_property": ["r²SCAN+rVV10 relaxation in a fixed cell, 11 runs (16 atoms, 100 k-points): from 19 s (1 step) to 74 s (7 steps) on 16 vCPUs (AMD EPYC), summing to 6.9 min.", "r²SCAN+rVV10 single point with band energies, 3 runs (16 atoms, 24 k-points, bands at 63 k-points): 11 to 13 s each on 16 vCPUs (AMD EPYC), summing to 35 s.", "Together these used 2.0 vCPU-hours."]}}